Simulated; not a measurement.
{"formula": "K3Lu(PO4)2", "space_group": "P-3", "property": "pair of antisites", "of": {"defect": "K and Lu on each other's sites", "charge": 0}, "method": {"name": "r²SCAN supercell, relaxed in a fixed cell", "program": "dft", "known_error": "It wasn't checked against measurement; in our tests larger cells changed it by up to 0.52 eV, and may change it by more where the two atoms aren't neighbours or leave their sites."}, "notes": ["Only the neutral defect was calculated, though in a crystal with a gap a charged one may cost less.", "An element's sites are numbered in the order in which the structure lists them.", "The remaining notes are on the crystal's structure and ground state.", "The gap in r²SCAN is typically 20 to 30% too narrow, by our tests."], "structure": {"cell": {"a": 9.627, "c": 7.666}, "sites": [["K", "1a", 0, 0, 0], ["K", "2d", "1/3", "2/3", 0.0094], ["K", "6g", 0.0016, 0.3345, 0.2516], ["Lu", "1b", 0, 0, 0.5], ["Lu", "2d", "1/3", "2/3", 0.535], ["P", "6g", 0.0128, 0.6723, 0.2662], ["O", "6g", 0.0085, 0.1867, 0.6693], ["O", "6g", 0.0719, 0.7021, 0.0796], ["O", "6g", 0.1396, 0.6624, 0.3835], ["O", "6g", 0.1498, 0.4853, 0.713]], "relaxed_in": "r²SCAN", "starting_structure": "a measured one from the Crystallography Open Database"}, "values": {"energy_to_exchange_two_nearby_atoms_eV": null}, "ground_state": {"method": "r²SCAN", "program": "dft", "energy_above_hull_meV_per_atom": 0, "magnetic_order": "none"}, "notes_on_the_results": {"notes": ["Its energy isn't settled. Of the 71 atoms over 5.0 Å away, it moves 2 by more than the 0.5 Å that is allowed. The largest such move is O's 0.65 Å, so the supercell may be too small for it, or the crystal unstable. In a supercell of 126 atoms that repeats every 12.3 Å, the calculation gave 1.78 eV for the exchange of K3–Lu2 (3.61 Å). A lone swap's energy in this crystal may be very different, so nothing here counts as a value. A learned potential (PET-OMat) finds the crystal itself ready to distort, which may be its own error, so DFT started from the undistorted crystal. Other minima weren't looked for, and one may be lower."]}, "run_times": {"this_property": ["The learned potential PET-OMat, relaxations of a supercell with an antisite pair (126 atoms, 10 defect positions): 3.6 min on 16 vCPUs (AMD EPYC).", "r²SCAN relaxation in a fixed cell, 11 runs (126 atoms, 4 k-points): from 60 s (8 steps) to 6.3 min (20 steps) on 16 vCPUs, summing to 27 min.", "r²SCAN single point, 24 runs: from 22 s (126 atoms, 4 k-points, spin-polarised) to 4.6 min (126 atoms, 3×3×3 k-mesh) on 16 vCPUs, summing to 40 min.", "r²SCAN single point (42 atoms, 12 k-points): 25 s on 4 vCPUs (Intel Xeon).", "Together these used 19 vCPU-hours.", "Its runs, timed or not, include those on the perfect crystal."]}}